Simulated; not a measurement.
{"formula": "Ba3WN4", "space_group": "Pbca", "property": "band gap under pressure", "method": {"name": "r²SCAN, from cells of slightly less and more volume with the shape and atoms relaxed, at 0 K", "program": "dft", "known_error": "In our tests of r²SCAN on nine mostly stiff crystals without moments, the gap's dE/d ln V was on average 1.0 eV from the measured one and its dE/dP 7 meV per GPa, though a soft crystal's error per GPa can be many times that."}, "notes": ["The slopes leave out spin–orbit coupling, which can change them.", "The remaining notes are on the crystal's structure and ground state.", "The gap in r²SCAN is typically 20 to 30% too narrow, by our tests."], "caution": "Some of these results are doubtful; see the notes after them.", "values": {"gap_slope_with_pressure_meV_per_GPa": 13.4, "gap_slope_with_log_volume_eV": -0.64, "least_direct_gap_slope_with_log_volume_eV": -0.7, "hydrostatic_bulk_modulus_GPa": 47.5}, "structure": {"cell": {"a": 10.433, "b": 12.2, "c": 10.902}, "sites": [["Ba", "8c", 0.0319, 0.1051, 0.1249], ["Ba", "8c", 0.1251, 0.6432, 0.0294], ["Ba", "8c", 0.1994, 0.1196, 0.7216], ["W", "8c", 0.1982, 0.1142, 0.4038], ["N", "8c", 0.0731, 0.0161, 0.3472], ["N", "8c", 0.1207, 0.2192, 0.5034], ["N", "8c", 0.1894, 0.5368, 0.506], ["N", "8c", 0.2111, 0.6779, 0.2727]], "relaxed_in": "r²SCAN", "starting_structure": "a calculated one from the Materials Project"}, "ground_state": {"method": "r²SCAN", "program": "dft", "energy_above_hull_meV_per_atom": 0, "band_gap_eV": 2.26, "band_gap_with_spin_orbit_eV": 2.25, "magnetic_order": "none"}, "notes_on_the_results": {"notes": ["With 2% less and more volume (steps of 0.02 in ln V), and the shape and atoms relaxed, the pressure changes by +1.02 and −0.88 GPa, which is a bulk modulus of 47.5 GPa. Each 1% of volume changes a by 0.35%, b by 0.51% and c by 0.14%.", "The r²SCAN gap changes by +14 meV when squeezed and by −12 meV when stretched, so dE/d ln V is −0.64 eV and dE/dP is 13.4 meV per GPa.", "The least direct gap changes by +16 meV when squeezed and by −12 meV when stretched, so its dE/d ln V is −0.70 eV and its dE/dP is 14.8 meV per GPa.", "A slope of under 1 eV in the volume is within the method's error, so even its sign is unsure."]}, "run_times": {"this_property": ["r²SCAN relaxation in a fixed cell, 8 runs (64 atoms, 36 k-points): from 38 s (1 step) to 1.9 min (6 steps) on 16 vCPUs (AMD EPYC), summing to 9.6 min.", "r²SCAN single point with band energies, 3 runs (64 atoms, 8 k-points): from 68 s to 2.0 min (both of those: bands at 66 k-points) on 16 vCPUs (AMD EPYC), summing to 4.7 min.", "Together these used 3.8 vCPU-hours."]}}